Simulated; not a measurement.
{"formula": "Gd5Ir2", "space_group": "C2/c", "property": "altermagnetism and spin splitting", "method": {"name": "r²SCAN", "program": "dft", "known_error": "Its classing of a given order agreed with a second analysis for all 137 antiferromagnets in our tests, so it is as sure as the calculated order and structure."}, "notes": ["These values belong to the calculated collinear order, which may well not be the real one, and another order would have others.", "The values leave out spin–orbit coupling.", "The remaining notes are on the crystal's structure and ground state.", "r²SCAN can choose the wrong magnetic order in a metal."], "caution": "The crystal's structure or ground state is in some doubt; see the notes after the results.", "structure": {"cell": {"a": 16.251, "b": 6.543, "c": 7.175, "beta": 97.27}, "sites": [["Gd", "4e", 0, 0.0699, 0.25], ["Gd", "8f", 0.0931, 0.3896, 0.9184], ["Gd", "8f", 0.2167, 0.0703, 0.315], ["Ir", "8f", 0.1129, 0.2119, 0.575]], "relaxed_in": "r²SCAN", "starting_structure": "a calculated one from the Open Quantum Materials Database"}, "values": {"is_altermagnet": false, "largest_spin_moment_within_a_sphere_μB": 7.19, "best_other_order_less_best_altermagnet_meV_per_magnetic_atom": -18}, "ground_state": {"method": "r²SCAN", "program": "dft", "energy_above_hull_meV_per_atom": 0, "magnetic_order": "antiferromagnetic", "kind_of_order_is_decided_in_this_method": false}, "notes_on_the_results": {"notes": ["In the calculated order, spins are parallel out to 3.51 Å, and opposed in all of the Gd3–Gd3 pairs at 3.61 Å and in all of the Gd2–Gd3 pairs at 3.62 Å. An element's sites are numbered as they come in the structure. The real crystal's pattern can be another.", "It isn't an altermagnet, since a translation takes one spin's atoms to the other's, which makes the two spins' bands the same at every k-point. Of the orders that were searched, the best altermagnet lies 18 meV per Gd higher. That compares the best order of each sort on the structure and k-points of the search's rougher runs, and so leaves out what each gains by relaxing.", "The remaining notes are on the crystal's structure and ground state.", "The magnetic order is undecided, since the lowest states are too close to rank with confidence."]}}